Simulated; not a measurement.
{"material": "RuZn₃ on GaSb(001)", "family": "metallic compounds on III–V and II–VI semiconductors", "design": {"semiconductor": "GaSb", "face": "(001)", "contact": "RuZn3"}, "name": "RuZn₃ on GaSb(001)", "semiconductor": "GaSb", "semiconductor_face": "(001)", "contact": "RuZn3", "contact_structure": "relaxed from COD 7007706", "contact_space_group": "I4/mmm", "spin": "none, so any magnetic order is left out", "terminating_element": null, "segregated_element": null, "method": "Periodic cells of alternating semiconductor and contact, each with two interfaces and its own orientation of the contact, which takes the strain. The learned potential PET-MAD chose each cell's endings and arrangement. Our DFT code then relaxed all but the semiconductor's middle in r²SCAN (PAW, 480 eV). A barrier joins r²SCAN's Fermi level to the bulk's HSE06 band edges through the electrostatic potential in that middle, with spin–orbit coupling in the valence edge. It and the interface energy are means of the cell's two interfaces. The interface energy is against the bulk semiconductor and the strained contact, whose strain energy is the learned potential's, at the chemical potentials given, which are in the middle of any range that is left free, and against the pure element for any added atoms. That with no reservoir has each cell at the potentials that favour it least, of those that the two crystals allow. A relaxation has settled once its forces are under 0.12 eV/Å and the next step promises under 0.03 eV, or once they are under 0.35 eV/Å and two steps have gained under 0.03 eV.", "check_against_measurements": {"summary": "This method failed its comparison with measurements on such contacts. Against 47 published barriers of cleanly laid contacts on III–V crystals, nearly all pure metals and two on an antimony-covered face, it was 0.30 eV off (root mean square), and 0.19 eV too low on average. The difference between two contacts on one crystal was 0.22 eV off, which is worse than the 0.17 eV of predicting none, though the difference between two semiconductors under one metal did beat that. These compounds, the ordered alloys and interface energies are unchecked. So these values are this method's, and aren't known to be a real contact's.", "properties": {}}, "notes": ["with one cell, the barrier is that of the arrangement found, and another search could give a different one", "every interface is clean and at 0 K; the search lets the outer 3 to 4 Å of each crystal mix, which for a reactive metal can take up most or all of the contact, as that may be only 11 Å thick", "the search is short and can miss the lowest arrangement, and the barriers have no image lowering or band bending", "the k-mesh is shifted to leave out the zone's centre, so states at a band's very edge aren't sampled; a negative barrier means that the Fermi level lies in the band, and its size is rough", "VASP supplied the band edges' small steps from the k-mesh to the true extrema, and the spin–orbit shift"], "caution": "Some of these results are doubtful; see the notes after them.", "electron_barrier_eV": 0.35, "hole_barrier_eV": 0.19, "hse06_band_gap_eV": 0.54, "interface_energy_J_per_m2": 0.83, "interface_energy_with_no_reservoir_J_per_m2": 1.08, "values_are": "means over the cells", "cells_without_a_result": 0, "barrier_standard_error_eV": 0.14, "barrier_standard_error_is": "from the 0.14 eV by which such a contact's cells usually scatter", "chemical_potentials_against_the_elements_eV": {"Ga": -0.23, "Sb": -0.23, "Ru": -0.34, "Zn": -0.11}, "cells": [{"contact_face": "(001)", "contact_strains_percent": [3.6, 3.6], "area_angstrom2": 75.2, "formula": "Ga32Ru20Sb36Zn73", "electron_barrier_eV": 0.35, "hole_barrier_eV": 0.19, "interface_energy_J_per_m2": 0.83, "k_mesh": [4, 4, 1], "largest_force_eV_per_angstrom": 0.097, "relaxation_settled": true, "thickest_mixed_layer_angstrom": 0.0, "contact_atoms": 93, "contact_atoms_over_3.6_angstrom_from_the_semiconductors": 71, "structure_from_the_learned_potential": {"lattice_angstrom": [[8.672, 0.0, 0.0], [0.0, 8.672, 0.0], [0.974, 1.973, 43.773]], "species": ["Ru", "Ru", "Ru", "Ru", "Zn", "Ru", "Zn", "Zn", "Zn", "Zn", "Zn", "Zn", "Zn", "Zn", "Zn", "Zn", "Zn", "Zn", "Zn", "Zn", "Zn", "Sb", "Sb", "Sb", "Sb", "Ga", "Ga", "Ga", "Ga", "Sb", "Sb", "Sb", "Sb", "Ga", "Ga", "Ga", "Ga", "Sb", "Sb", "Sb", "Sb", "Ga", "Ga", "Ga", "Ga", "Sb", "Sb", "Sb", "Sb", "Ga", "Ga", "Ga", "Ga", "Sb", "Sb", "Sb", "Sb", "Ga", "Ga", "Ga", "Ga", "Sb", "Sb", "Sb", "Sb", "Ga", "Ga", "Ga", "Ga", "Sb", "Sb", "Sb", "Sb", "Ga", "Ga", "Ga", "Ga", "Sb", "Sb", "Sb", "Sb", "Ga", "Ga", "Ga", "Ga", "Sb", "Sb", "Sb", "Sb", "Zn", "Zn", "Zn", "Zn", "Zn", "Zn", "Zn", "Zn", "Zn", "Zn", "Zn", "Zn", "Zn", "Zn", "Zn", "Zn", "Ru", "Zn", "Ru", "Ru", "Ru", "Ru", "Zn", "Zn", "Zn", "Zn", "Zn", "Zn", "Zn", "Zn", "Zn", "Zn", "Ru", "Ru", "Ru", "Ru", "Ru", "Zn", "Zn", "Zn", "Zn", "Zn", "Zn", "Zn", "Zn", "Zn", "Zn", "Zn", "Zn", "Zn", "Zn", "Zn", "Zn", "Zn", "Zn", "Zn", "Zn", "Ru", "Ru", "Ru", "Ru", "Ru", "Zn", "Zn", "Zn", "Zn", "Zn", "Zn", "Zn", "Zn", "Zn", "Zn"], "cartesian_positions_angstrom": [[8.223, 1.444, -17.278], [1.37, 6.677, -17.252], [3.052, 3.278, -17.233], [4.787, 8.413, -17.216], [0.434, 4.081, -17.18], [6.519, 4.928, -17.156], [7.492, 7.53, -17.147], [2.101, 0.598, -17.147], [3.967, 5.817, -17.132], [5.646, 2.383, -17.116], [3.79, 1.524, -15.515], [6.621, 0.611, -15.477], [1.321, 2.403, -15.475], [2.204, 4.977, -15.433], [5.791, 6.674, -15.422], [2.942, 7.568, -15.409], [8.303, 5.725, -15.407], [7.431, 3.202, -15.359], [4.783, 4.066, -15.21], [0.44, 8.506, -15.164], [4.817, 8.525, -13.954], [0.059, 1.99, -13.165], [4.151, 6.13, -13.134], [8.599, 6.74, -13.075], [4.485, 2.283, -13.007], [6.431, 6.497, -11.581], [2.195, 2.234, -11.56], [2.043, 6.493, -11.493], [6.63, 2.146, -11.464], [2.191, 0.034, -10.016], [6.548, 4.352, -9.987], [6.48, 8.634, -9.971], [2.144, 4.343, -9.95], [0.013, 8.656, -8.472], [4.354, 4.341, -8.46], [4.322, 0.016, -8.428], [8.672, 4.336, -8.399], [4.337, 6.505, -6.912], [4.335, 2.184, -6.903], [0.006, 6.513, -6.897], [-0.004, 2.144, -6.908], [6.504, 2.168, -5.366], [6.504, 6.504, -5.366], [2.168, 2.168, -5.366], [2.168, 6.504, -5.366], [6.504, 4.336, -3.833], [6.504, 8.672, -3.833], [2.168, 4.336, -3.833], [2.168, 8.672, -3.833], [0.0, 0.0, -2.3], [0.0, 4.336, -2.3], [4.336, 0.0, -2.3], [4.336, 4.336, -2.3], [0.0, 2.168, -0.766], [0.0, 6.504, -0.766], [4.336, 2.168, -0.766], [4.336, 6.504, -0.766], [2.168, 6.504, 0.766], [2.168, 2.168, 0.766], [6.504, 6.504, 0.766], [6.504, 2.168, 0.766], [2.168, 8.672, 2.3], [2.168, 4.336, 2.3], [6.504, 8.672, 2.3], [6.504, 4.336, 2.3], [4.336, 4.336, 3.833], [4.336, 0.0, 3.833], [0.0, 4.336, 3.833], [0.0, 0.0, 3.833], [4.336, 6.504, 5.366], [4.336, 2.168, 5.366], [0.0, 6.504, 5.366], [0.0, 2.168, 5.366], [6.502, 2.174, 6.881], [6.507, 6.49, 6.88], [2.161, 2.159, 6.924], [2.174, 6.52, 6.92], [6.51, 8.666, 8.377], [6.496, 4.332, 8.415], [2.146, 4.344, 8.462], [2.176, 8.672, 8.515], [4.344, 4.255, 9.981], [8.621, 0.073, 9.985], [4.403, 8.595, 9.994], [8.629, 4.421, 10.01], [4.952, 2.046, 11.546], [4.313, 6.411, 11.552], [0.073, 2.244, 11.556], [8.107, 6.644, 11.589], [2.568, 3.069, 12.064], [1.816, 5.72, 12.233], [5.767, 6.055, 13.853], [7.479, 2.598, 13.906], [3.985, 0.899, 13.94], [0.608, 7.777, 13.948], [1.397, 1.642, 13.997], [4.855, 3.465, 14.003], [6.637, 8.658, 14.006], [8.405, 5.161, 14.02], [3.197, 7.041, 14.02], [2.296, 4.303, 14.156], [7.499, 6.9, 15.711], [5.756, 1.744, 15.714], [4.059, 5.246, 15.727], [2.297, 0.003, 15.736], [6.624, 4.33, 15.732], [0.529, 3.398, 15.746], [4.951, 7.833, 15.801], [8.317, 0.805, 15.808], [1.436, 6.077, 15.842], [3.157, 2.577, 15.858], [5.777, 6.061, 17.547], [2.296, 4.328, 17.554], [7.484, 2.586, 17.546], [4.04, 0.851, 17.573], [0.559, 7.794, 17.57], [3.18, 6.943, 17.556], [8.361, 5.181, 17.545], [4.902, 3.469, 17.548], [1.412, 1.703, 17.564], [6.632, 8.658, 17.584], [4.905, 7.786, 19.269], [1.432, 6.054, 19.256], [6.632, 4.325, 19.252], [3.162, 2.594, 19.257], [8.36, 0.855, 19.269], [4.032, 5.193, 19.435], [0.556, 3.457, 19.436], [5.761, 1.731, 19.449], [2.297, -0.013, 19.454], [7.501, 6.918, 19.448], [5.764, 6.054, 21.18], [2.296, 4.326, 21.175], [7.497, 2.595, 21.178], [4.031, 0.861, 21.175], [0.563, 7.79, 21.176], [3.165, 6.919, 21.179], [8.367, 5.189, 21.176], [4.893, 3.463, 21.176], [1.428, 1.73, 21.176], [6.631, -0.01, 21.179], [4.903, 7.797, 22.906], [1.425, 6.054, 22.908], [6.624, 4.32, 22.914], [3.165, 2.596, 22.906], [8.362, 0.849, 22.905], [4.035, 5.187, 23.102], [0.551, 3.455, 23.083], [5.765, 1.724, 23.094], [2.3, 8.659, 23.079], [7.497, 6.922, 23.096], [6.65, 8.656, 24.815], [3.168, 6.94, 24.776], [8.353, 5.183, 24.796], [4.888, 3.458, 24.825], [1.434, 1.711, 24.766], [4.045, 0.865, 24.792], [0.56, 7.78, 24.797], [5.774, 6.062, 24.796], [2.292, 4.324, 24.795], [7.48, 2.574, 24.797]]}, "structure_relaxed_in_r2scan": {"lattice_angstrom": [[8.672, 0.0, 0.0], [0.0, 8.672, 0.0], [0.997, 1.977, 43.901]], "species": ["Ru", "Ru", "Ru", "Ru", "Zn", "Ru", "Zn", "Zn", "Zn", "Zn", "Zn", "Zn", "Zn", "Zn", "Zn", "Zn", "Zn", "Zn", "Zn", "Zn", "Zn", "Sb", "Sb", "Sb", "Sb", "Ga", "Ga", "Ga", "Ga", "Sb", "Sb", "Sb", "Sb", "Ga", "Ga", "Ga", "Ga", "Sb", "Sb", "Sb", "Sb", "Ga", "Ga", "Ga", "Ga", "Sb", "Sb", "Sb", "Sb", "Ga", "Ga", "Ga", "Ga", "Sb", "Sb", "Sb", "Sb", "Ga", "Ga", "Ga", "Ga", "Sb", "Sb", "Sb", "Sb", "Ga", "Ga", "Ga", "Ga", "Sb", "Sb", "Sb", "Sb", "Ga", "Ga", "Ga", "Ga", "Sb", "Sb", "Sb", "Sb", "Ga", "Ga", "Ga", "Ga", "Sb", "Sb", "Sb", "Sb", "Zn", "Zn", "Zn", "Zn", "Zn", "Zn", "Zn", "Zn", "Zn", "Zn", "Zn", "Zn", "Zn", "Zn", "Zn", "Zn", "Ru", "Zn", "Ru", "Ru", "Ru", "Ru", "Zn", "Zn", "Zn", "Zn", "Zn", "Zn", "Zn", "Zn", "Zn", "Zn", "Ru", "Ru", "Ru", "Ru", "Ru", "Zn", "Zn", "Zn", "Zn", "Zn", "Zn", "Zn", "Zn", "Zn", "Zn", "Zn", "Zn", "Zn", "Zn", "Zn", "Zn", "Zn", "Zn", "Zn", "Zn", "Ru", "Ru", "Ru", "Ru", "Ru", "Zn", "Zn", "Zn", "Zn", "Zn", "Zn", "Zn", "Zn", "Zn", "Zn"], "cartesian_positions_angstrom": [[8.227, 1.429, -17.28], [1.353, 6.706, -17.24], [3.037, 3.277, -17.212], [4.716, 8.418, -17.258], [0.418, 4.084, -17.238], [6.482, 4.926, -17.148], [7.474, 7.532, -17.168], [2.096, 0.608, -17.196], [3.936, 5.829, -17.177], [5.624, 2.357, -17.151], [3.777, 1.511, -15.508], [6.574, 0.589, -15.508], [1.291, 2.398, -15.509], [2.169, 4.986, -15.489], [5.734, 6.709, -15.467], [2.924, 7.598, -15.428], [8.278, 5.715, -15.434], [7.413, 3.184, -15.416], [4.762, 4.075, -15.233], [0.395, 8.521, -15.142], [4.787, 8.532, -13.925], [0.067, 2.033, -13.178], [4.24, 6.11, -13.086], [8.647, 6.672, -13.096], [4.486, 2.31, -12.992], [6.488, 6.486, -11.562], [2.19, 2.247, -11.556], [2.086, 6.489, -11.501], [6.649, 2.164, -11.458], [2.198, 0.037, -10.029], [6.568, 4.354, -9.954], [6.496, 8.639, -9.977], [2.161, 4.346, -9.936], [0.025, 8.654, -8.481], [4.364, 4.347, -8.453], [4.33, 0.018, -8.439], [8.689, 4.335, -8.386], [4.34, 6.512, -6.906], [4.336, 2.184, -6.903], [0.008, 6.516, -6.893], [0.001, 2.141, -6.904], [6.504, 2.168, -5.366], [6.504, 6.504, -5.366], [2.168, 2.168, -5.366], [2.168, 6.504, -5.366], [6.504, 4.336, -3.833], [6.504, 8.672, -3.833], [2.168, 4.336, -3.833], [2.168, 8.672, -3.833], [0.0, 0.0, -2.3], [0.0, 4.336, -2.3], [4.336, 0.0, -2.3], [4.336, 4.336, -2.3], [0.0, 2.168, -0.766], [0.0, 6.504, -0.766], [4.336, 2.168, -0.766], [4.336, 6.504, -0.766], [2.168, 6.504, 0.766], [2.168, 2.168, 0.766], [6.504, 6.504, 0.766], [6.504, 2.168, 0.766], [2.168, 8.672, 2.3], [2.168, 4.336, 2.3], [6.504, 8.672, 2.3], [6.504, 4.336, 2.3], [4.336, 4.336, 3.833], [4.336, 0.0, 3.833], [0.0, 4.336, 3.833], [0.0, 0.0, 3.833], [4.336, 6.504, 5.366], [4.336, 2.168, 5.366], [0.0, 6.504, 5.366], [0.0, 2.168, 5.366], [6.5, 2.158, 6.868], [6.512, 6.51, 6.866], [2.16, 2.158, 6.928], [2.174, 6.52, 6.924], [6.507, 8.669, 8.385], [6.508, 4.336, 8.355], [2.153, 4.342, 8.453], [2.176, 8.673, 8.512], [4.382, 4.285, 9.932], [8.624, 0.055, 9.989], [4.398, 8.617, 9.998], [8.614, 4.394, 9.972], [4.916, 2.124, 11.487], [4.366, 6.424, 11.534], [0.008, 2.226, 11.548], [8.12, 6.574, 11.527], [2.514, 3.05, 12.068], [1.851, 5.735, 12.209], [5.766, 6.062, 13.859], [7.483, 2.587, 13.928], [3.984, 0.903, 13.944], [0.609, 7.768, 13.943], [1.406, 1.624, 13.976], [4.839, 3.449, 13.991], [6.642, 8.658, 14.063], [8.41, 5.186, 14.004], [3.178, 7.052, 13.986], [2.288, 4.315, 14.143], [7.508, 6.905, 15.725], [5.746, 1.742, 15.719], [4.043, 5.242, 15.715], [2.3, -0.002, 15.754], [6.619, 4.341, 15.664], [0.54, 3.408, 15.734], [4.907, 7.826, 15.736], [8.372, 0.804, 15.753], [1.452, 6.103, 15.794], [3.127, 2.562, 15.802], [5.768, 6.068, 17.52], [2.292, 4.33, 17.533], [7.482, 2.585, 17.512], [4.037, 0.855, 17.568], [0.557, 7.794, 17.58], [3.181, 6.937, 17.567], [8.366, 5.188, 17.524], [4.893, 3.465, 17.521], [1.408, 1.716, 17.573], [6.629, 8.663, 17.551], [4.915, 7.787, 19.247], [1.432, 6.042, 19.239], [6.63, 4.327, 19.208], [3.158, 2.609, 19.236], [8.341, 0.867, 19.246], [4.033, 5.191, 19.437], [0.551, 3.46, 19.433], [5.756, 1.735, 19.441], [2.297, -0.01, 19.468], [7.503, 6.916, 19.444], [5.77, 6.053, 21.203], [2.293, 4.328, 21.203], [7.495, 2.599, 21.205], [4.03, 0.86, 21.202], [0.555, 7.789, 21.196], [3.162, 6.917, 21.206], [8.368, 5.186, 21.207], [4.898, 3.46, 21.203], [1.42, 1.737, 21.198], [6.628, -0.008, 21.204], [4.898, 7.796, 22.966], [1.427, 6.056, 22.977], [6.633, 4.322, 22.98], [3.16, 2.601, 22.958], [8.363, 0.854, 22.966], [4.05, 5.193, 23.18], [0.553, 3.455, 23.171], [5.768, 1.724, 23.167], [2.281, 8.665, 23.147], [7.493, 6.931, 23.186], [6.647, 8.662, 24.898], [3.161, 6.947, 24.856], [8.357, 5.184, 24.888], [4.89, 3.468, 24.89], [1.43, 1.711, 24.85], [4.031, 0.862, 24.843], [0.559, 7.79, 24.891], [5.772, 6.061, 24.892], [2.3, 4.334, 24.869], [7.48, 2.578, 24.88]]}}], "notes_on_the_results": {"notes": ["in cell 1 the two interfaces together are rich in the semiconductor's anions, as the search could choose among a face's endings and add atoms; a real contact with fewer to draw on could have another barrier", "the search could add or remove atoms at the chemical potentials given, as if from a reservoir, and the interface energy includes what that gained; had the two crystals been their only source, with pure elements left over, the same cells would give 1.08 J/m², or less if those elements reacted in turn", "the calculated gap is 0.2 to 0.4 eV narrower than the measured one"]}, "run_times": ["structure search with the learned potential PET-MAD (161 atoms): 1,089 s on 16 vCPUs (AMD EPYC).", "r²SCAN relaxation in our DFT code (161 atoms): 213 s on 16 vCPUs (AMD EPYC).", "r²SCAN single point in our DFT code (161 atoms): 784 s on 60 vCPUs (Intel Xeon)."]}